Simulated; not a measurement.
{"formula": "SrIrGa3Al", "space_group": "Pmma", "property": "plasma frequency and Fermi velocity", "method": {"name": "r²SCAN", "program": "The DFT code and BoltzTraP2 26.3.1", "known_error": "In our tests on 28 metals, its plasma frequencies missed the measured ones by 13% in the median and were mostly too high, most of all in the magnets Fe and FeSn, at 1.7 and 2.6 times the measured."}, "notes": ["BoltzTraP2 interpolated the bands from 2682 irreducible k-points. The sums over the Fermi surface are at 300 K, without spin–orbit coupling. The plasma frequency is Drude's, unscreened. All electrons are taken to have one mean free path λ, which isn't calculated. Correlations that make electrons heavier are left out."], "values": {"plasma_frequency_eV": 3.87, "rms_fermi_velocity_1e5_m_per_s": 6.72, "resistivity_times_mean_free_path_1e-16_ohm_m2": 23.3, "lowest_plasma_frequency_eV": 3.2, "highest_plasma_frequency_eV": 4.43, "resistivity_times_mean_free_path_along_best_axis_1e-16_ohm_m2": 18.6, "resistivity_times_mean_free_path_along_worst_axis_1e-16_ohm_m2": 31.1}, "structure": {"cell": {"a": 7.876, "b": 4.073, "c": 7.289}, "sites": [["Sr", "2e", 0.25, 0, 0.3924], ["Ir", "2e", 0.25, 0, 0.8208], ["Ga", "2f", 0.25, 0.5, 0.0588], ["Ga", "4j", 0.0646, 0.5, 0.7126], ["Al", "2a", 0, 0, 0]], "relaxed_in": "r²SCAN", "starting_structure": "a calculated one from the Open Quantum Materials Database"}, "ground_state": {"method": "r²SCAN", "program": "dft", "energy_above_hull_meV_per_atom": 106, "magnetic_order": "none"}, "notes_on_the_results": {"notes": ["The plasma frequency is 4.43 eV along b, 3.88 along a and 3.20 along c, with a root mean square of 3.87. On their own k-mesh, these sums have 0.25 states per eV and atom at the Fermi level.", "The resistivity times λ is 18.6 × 10⁻¹⁶ Ω m² along b, 23.3 along a and 31.1 along c, with a harmonic mean of 23.3."]}, "run_times": {"this_property": ["r²SCAN single point with band energies, 10 runs (12 atoms, 192 k-points): from 8 s (bands at 164 k-points) to 53 s (bands at 1,341 k-points) on 16 vCPUs, summing to 4.0 min.", "BoltzTraP2, band interpolation and Boltzmann transport, 5 runs (12 atoms, 5 bands): from 4 s (69 irreducible k-points) to 44 s (2,682 irreducible k-points) on 4 vCPUs (AMD EPYC), summing to 68 s.", "Together these used 69 vCPU-minutes."]}}